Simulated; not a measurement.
{"formula": "YMgAg6", "space_group": "C2/m", "property": "optical response and colour of a metal", "method": {"name": "r²SCAN", "program": "dft", "known_error": "In our tests on 21 metals, its reflectance near 633 nm missed the measured one by 4 percentage points in the median, but by 19 to 28 in copper, TiN and AuAl₂, and in an earlier test by 38 in VN."}, "notes": ["The spectrum is that of independent particles, without local fields or spin–orbit coupling. The free electrons' damping isn't calculated, but taken as 0.1 eV. The transitions between bands are smeared by 0.1 eV, and their lifetimes, which would smooth peaks and dips, are left out.", "A reflectance is a flat surface's at normal incidence, and the colour is that of its mirror reflection in daylight. They and ε are means over polarisations. The film is free-standing and has that mean ε, and the sunlight is AM1.5G. The sphere is far smaller than the wavelength, and a value for a range is a mean over photon energy.", "r²SCAN puts the filled d bands of Ag too high, so any transitions from them begin too low, in a true metal by some tenths of an eV.", "The lowest plasmon is taken as the first energy at which ε₁ rises through zero with an ε₂ under 2, or under 5 if that zero is sharp. The strongest peak of energy loss can lie far higher. Over 8 eV ε₁ often grazes zero, so the plasmon can be many eV wide, and another zero could have counted. Its energy hasn't been tested against measurement."], "structure": {"cell": {"a": 9.3, "b": 4.281, "c": 8.462, "beta": 116.81}, "sites": [["Y", "2a", 0, 0, 0], ["Mg", "2c", 0, 0, 0.5], ["Ag", "4i", 0.2473, 0, 0.8611], ["Ag", "4i", 0.2512, 0, 0.3855], ["Ag", "4i", 0.4936, 0, 0.2565]], "relaxed_in": "r²SCAN", "starting_structure": "a calculated one from the Alexandria database"}, "values": {"unscreened_plasma_energy_of_free_electrons_eV": 5.22, "least_unscreened_plasma_energy_over_polarisations_eV": 4.67, "polarisation_of_plasmon_and_onset": "in the direction in which the crystal conducts best", "lowest_plasmon_eV": 8.92, "interband_onset_eV": null, "reflectance_percent": {"450 nm": 62, "550 nm": 63, "633 nm": 65, "650 nm": 66}, "permittivity_at_633_nm": {"ε1": -9.6, "ε2": 14}, "interband_ε2": {"0.5 eV": 72, "0.75 eV": 41, "1 eV": 42, "1.25 eV": 37, "1.5 eV": 21, "2 eV": 14, "3 eV": 7.1, "5 eV": 4.5}, "plasmonic_quality_−ε1/ε2_at_633_nm": 0.69, "colour_CIELAB": {"L*": 84, "a*": 0, "b*": 1, "C*": 1}, "sunlight_absorbed_by_an_opaque_piece_percent": 30, "daylight_through_a_10_nm_film_percent": 30, "width_of_hyperbolic_range_eV": 0.0, "absorption_of_a_small_sphere_in_water_um2_per_um3": {"400 to 700 nm": 23, "700 to 1350 nm": 4.0}, "mean_interband_ε2_from_800_to_2500_nm": 39}, "ground_state": {"method": "r²SCAN", "program": "dft", "energy_above_hull_meV_per_atom": 36, "magnetic_order": "none"}, "notes_on_the_results": {"notes": ["The free electrons' plasma energy is 5.22 eV (5.5 along b, 5.5 at 15° from a and 4.7 at 41° from c). The plasmon is given for light polarised in the direction in which the crystal conducts best. With the transitions between bands, the lowest plasmon lies at 8.92 eV, where that polarisation's ε₁ rises through zero and ε₂, with the free electrons' part, is 1.5.", "For light polarised in the direction in which the crystal conducts best, the ε₂ of the transitions between bands is already over 1 at 0.3 eV, the lowest energy that is looked at, so no onset is given. A clear window, in which it stays under 1 just above the plasmon, is looked for only where the plasmon lies under 5 eV.", "At 633 nm, by axis, ε is −13 + 13i along b, −10 + 15i at 8° from c and −6.0 + 14i nearly perpendicular to the bc plane. Depending on the polarisation, the reflectance runs from 58 to 71%, a contrast of 12 points by the unrounded values.", "The absorption of a small sphere of it in water has no strong, clear peak between 0.5 and 5 eV, but rises to 101 μm² per μm³ by 5 eV. The sphere's plasmon needs ε₁ near −3.5 and a small ε₂."]}, "run_times": {"this_property": ["r²SCAN single point with independent-particle optics (8 atoms, 400 k-points, 200-point k-mesh for the optics, 119 bands, k·p interpolation between the k-points): 2.3 min on 4 vCPUs (AMD EPYC)."]}}